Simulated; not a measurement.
{"formula": "FePd13", "space_group": "C2/m", "property": "relaxed structure and formation energy", "method": {"name": "r²SCAN", "program": "dft", "known_error": "On magnetic metals in our tests, it missed measured formation enthalpies by 0.08 eV per atom and volumes by 2% on average. Its competing phases and elements may have used any of our builds. Put on one zero, their energies agreed within 0.13 meV per atom in nine of ten, but about one magnetic run in fifty ended in another state."}, "notes": ["A learned potential took the relaxation's first steps, and DFT finished it. No distortion of lower symmetry was looked for, except any that an order of spins or orbitals brings, so the crystal may be unstable against one.", "The hull is built from a list of measured and predicted phases of these elements, in the same method. Most of those were relaxed by a learned potential and then loosely by DFT, which in a few left the potential's cell as it was.", "In our tests the cohesive energies of 22 transition metals missed by 0.4 eV per atom on average, and a compound carries its elements' errors in proportion.", "The states at the Fermi level are averaged over about 0.1 eV.", "A label such as Pd1 counts that element's sites, in the structure's order.", "The formation energy is relative to ferromagnetic bcc Fe and fcc Pd (ferromagnetic in r²SCAN, unlike the real metal; the moments lower that metal by about 10 meV per Pd atom).", "Our list of phases has no other structure of this formula, so none was compared.", "r²SCAN puts the magnetic metals Cr, Fe and Co too low in energy beside many of their compounds, so one that has been made can seem unstable, most of all where that element is among its competing phases. In our tests, the formation energies of CoSb, Co₂P, Zr₂Co, HfCo₂, FeGe, FeSi and Cr₃Si lay about 0.1 to 0.2 eV per atom above measured ones, but those of Pt's alloys with Cr or Fe (CrPt₃, FePt, FePt₃ and Fe₃Pt) lay about as far below.", "r²SCAN can give a metal moments that are too large, or that the real one lacks, and can choose the wrong order."], "values": {"formation_energy_eV_per_atom": 0.033, "energy_above_hull_meV_per_atom": 100, "cohesive_energy_eV_per_atom": 4.11, "band_gap_eV": 0.0, "states_at_fermi_level_per_eV_per_atom": 1.0, "unenhanced_sommerfeld_coefficient_mJ_per_K2_per_mol_of_atoms": 2.37, "density_g_per_cm3": 11.23, "volume_Å3_per_atom": 15.2, "magnetic_order": "ferromagnetic", "kind_of_order_is_decided_in_this_method": true, "net_moment_μB_per_formula_unit": 7.96, "dimensions_of_bonding": 3, "is_polar": false, "nearest_neighbours_Å": {"Fe–Pd": 2.58, "Pd–Pd": 2.6}, "neighbours": {"Fe": "12 Pd (4 at 2.58, 4 at 2.65 and 4 at 2.68 Å) [icosahedron]", "Pd1": "2 Fe at 2.65 Å and 10 Pd (4 at 2.72, 2 at 2.81 and 4 at 2.87 Å) [icosahedron]", "Pd2": "10 Pd at 2.60 to 2.91 Å and 1 Fe at 2.65 Å", "Pd3": "10 Pd at 2.60 to 2.78 Å", "Pd4": "11 Pd at 2.67 to 3.29 Å and 1 Fe at 2.68 Å", "Pd5": "1 Fe at 2.58 Å and 12 Pd (10 at 2.64 to 2.91 and 2 at 3.29 Å)"}, "lowest_mixture_of_other_formulas": [{"formula": "FePd8", "space_group": "I4/mmm", "share_of_atoms": 0.643, "formation_energy_eV_per_atom": -0.104, "structure_is_from": "OQMD"}, {"formula": "Pd", "share_of_atoms": 0.357}], "energy_above_that_mixture_meV_per_atom": 100}, "structure": {"cell": {"a": 10.745, "b": 7.626, "c": 5.309, "beta": 101.93}, "sites": [["Fe", "2a", 0, 0, 0], ["Pd", "2c", 0, 0, 0.5], ["Pd", "4i", 0.2263, 0, 0.8768], ["Pd", "4i", 0.3877, 0, 0.5738], ["Pd", "8j", 0.0797, 0.2993, 0.8204], ["Pd", "8j", 0.176, 0.1768, 0.2985]], "relaxed_in": "r²SCAN", "before_relaxation": {"source": "a calculated one from the Open Quantum Materials Database", "space_group": "C2/m", "cell": {"a": 10.963, "b": 7.744, "c": 5.261, "beta": 101.86}, "sites": [["Fe", "2a", 0, 0, 0], ["Pd", "2c", 0, 0, 0.5], ["Pd", "4i", 0.2253, 0, 0.8749], ["Pd", "4i", 0.3901, 0, 0.5833], ["Pd", "8j", 0.0825, 0.2993, 0.8199], ["Pd", "8j", 0.1746, 0.1753, 0.3042]]}}, "run_times": {"relaxation_and_ground_state": ["The learned potential PET-OMat, first guess at the structure, which DFT may not use (14 atoms): 10 s on 4 vCPUs (Intel Xeon).", "r²SCAN single point (14 atoms, 48 k-points, spin-polarised): 23 s on 4 vCPUs (AMD EPYC).", "r²SCAN single point, 14 runs: from 11 s (14 atoms, 216 k-points, light settings) to 2.8 min (56 atoms, 80 k-points, spin-polarised, light settings) on 16 vCPUs, summing to 13 min.", "r²SCAN relaxation, 2 runs (spin-polarised, 6 steps): 37 s (14 atoms, 192 k-points) and 2.4 min (28 atoms, 100 k-points) on 16 vCPUs (AMD EPYC).", "r²SCAN single point with band energies (14 atoms, 448 k-points, bands at 297 k-points, spin-polarised): 60 s on 16 vCPUs (AMD EPYC).", "Together these used 4.4 vCPU-hours."]}}